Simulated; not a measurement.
{"property": "core-level binding energies and their shifts (XPS)", "surface": "bare CoSi₂(111), ending in a Si–Co–Si trilayer", "species": "BF3 (boron trifluoride), after a reaction on the surface. It is split into BF2 (bonded to the surface's Co) and F (bonded to the surface's Si). Within the adsorbate 1 B–F bond opened.", "structure_from": "r²SCAN+rVV10 in our DFT code relaxed it, after a search with a learned potential. That search was for the whole adsorbate and met this product on the way, so other products may lie lower, and the barrier to it wasn't calculated. In that functional it lies at -0.50 eV from the clean slab and the free adsorbate.", "series": ["Core levels of the products of the adsorption of compounds of B on bare CoSi₂(111), ending in a Si–Co–Si trilayer, changing the ligands", "Core levels of the products of the adsorption of the compounds MF3 on bare CoSi₂(111), ending in a Si–Co–Si trilayer, changing the central atom M", "Core levels of the products of the adsorption of BF3 on bare silicides and aluminides, changing the compound"], "slab": "The slab was cut from the bulk crystal, with 3 Si–Co–Si trilayers. The lowest is held at the bulk's places. Here its cell has 54 Si, 27 Co, B and 3 F in all, on 1.10 nm², which makes 0.91 of the added species per nm².", "definition": "A binding energy is the energy that takes one electron out of that atom's core shell, with the other electrons relaxed and the nuclei held, as in the main line of an X-ray photoelectron spectrum (XPS). It counts from the Fermi level. For a shift from a gas, the clean face's work function is added. A shift is this line less the other, so that a positive one is a higher binding energy. Its initial-state part is the change in the depth of the shell's Kohn–Sham level without a hole, and its final-state part is the rest, which is negative where the hole is better screened. Satellites, multiplets and vibrations are left out.", "method": "Plane-wave PAW DFT in VASP 6.6.1, in r²SCAN, RPBE and PBEsol, all on that one structure, with a cutoff of 450 eV, real-space projectors, Gaussian smearing of 0.15 eV, a shifted 3×3 mesh, and the Coulomb kernel cut off across the vacuum. The PAW files are Si_GW, Co, B and F. Each energy is the difference of two self-consistent total energies, with and without the hole (ΔSCF). The hole is spherical and has no spin, and the rest of the core is frozen. The runs have no spin. The electron goes to the Fermi level. Our own classical correction, for a charge and its mirror image with the calculated dipole, takes out the repulsion of the hole's periodic images. Charges are Bader's, from critic2, and count the hole's own. They're only a rough guide to a shift, since a hole makes its atom's basin swell, and the border between two atoms of one element moves easily. So a species' gain of Bader electrons overstates what the hole draws from the slab, most of all where its atom is bonded to the surface. A bond here is a distance within about 0.4 Å of the sum of two covalent radii.", "scale": "The calculation gives only differences, so each functional is made to match one measured line of each element, which no shift depends on: B 1s at 199.98 eV in BCl3 gas (as given by Beach, 1985); F 1s at 694.31 eV in HF gas (as given by Beach, 1985); Co 2p3/2 at 778.06 eV from the Fermi level in CoTe₂ (as given by Shelke et al., 2025); Si 2p3/2 at 107.1 eV in SiH4 gas (our estimate from the 107.3 eV that Ozaki et al., 2016 give for Si 2p, which we take for the doublet's centre).", "known_errors": "Our lab check was on faces of metals, clean and with atoms or small molecules. r²SCAN missed 19 measured shifts of the substrate's own top atoms by 0.07 eV on average, or 20% of their mean size (RPBE by 0.06 eV and PBEsol by 0.06 eV), and by 0.1 at most, and had the right sign in 15 of the 15 of 0.2 eV or more. It missed 34 binding energies by 0.20 eV on average, or 0.05% (RPBE by 0.26 eV and PBEsol by 0.27 eV), and by 0.7 at most. In a change of those from one species or surface to another it missed by 0.29 eV, or 23% of the changes' mean size. That met our own marks. It had no case like this one, with such a species on this sort of substrate, so these values' errors may be larger. The scale of Co is set in a metallic crystal, and carries over to other materials less well. On such scales r²SCAN's binding energies of gases were off from measurements by -0.1 to +0.1 eV for Sn, -1.2 to -0.3 eV for Ti, -1.1 to -0.3 eV for Cr, +0.3 to +0.4 eV for Fe and +0.2 to +0.9 eV for Co (at most 0.3%), and no other element was tested. A distance between such a line and another element's has that error too, and shifts between like compounds should be surer. On the molecules by which we chose the PAW files, r²SCAN's shifts differed on average from those of all-electron PySCF, whose whole core relaxes, by 0.10 eV for B (3%; 5 molecules; 0.12 eV in the final-state part alone), 0.03 eV for F (3%; 8 molecules; 0.01 eV in the final-state part alone), 0.04 eV for Co (5%; 2 molecules; 0.17 eV in the final-state part alone) and 0.18 eV for Si (7%; 6 molecules; 0.11 eV in the final-state part alone). In tests on Al, Cu or Ru, a line moved by 0.02 eV on average and 0.07 at most with the holes twice as far apart, at the same coverage (6 holes, in PBEsol); by 0.01 eV on average and 0.02 at most with a finer k-mesh (6 holes, in PBEsol); by 0.04 eV on average and 0.14 at most with a cutoff of 600 eV and exact projectors (6 holes, in r²SCAN). At the top of a tall species the holes' distance moved one by 0.11 eV. No thicker slab of a metal was tested. No shift of a surface species from a free molecule was checked against measurements, and such a one also has the error of the face's vacuum level. The lines are for this coverage, and include the field of the species in the other cells. In three PBEsol tests outside metals, a quarter of the coverage moved a line by 0.14 to 0.37 eV, or 14 to 27% of the species' change to the vacuum level. A line also depends on its structure: bonds 0.02 Å shorter moved one molecule's Hf 4f by 0.22 eV.", "substrate": {"about": "Its own lines are of a hole in a supercell of 81 atoms of the bulk crystal, at the slab's calculated lattice. The scales' crystals have lattices of their own, so even a pure metal's line can differ a little from the one that sets its scale.", "binding_energy_eV": {"Co 2p3/2": {"r²SCAN": 778.54, "RPBE": 778.61, "PBEsol": 778.59}, "Si 2p3/2": {"r²SCAN": 99.39, "RPBE": 99.5, "PBEsol": 99.58}}, "clean_face's_work_function_eV": {"r²SCAN": 5.29, "RPBE": 5.06, "PBEsol": 5.2}, "work_function_with_the_species_in_r²SCAN_eV": 5.71}, "lines": [{"line": "B 1s", "atom": "B1", "which_is": "B in BF2, bonded to 2 F, and to Co of the surface", "atoms_like_it_with_itself": 1, "bond_lengths_ang": {"F": [1.34, 1.34], "surface Co": [2.05]}, "height_over_the_clean_face's_outermost_heavy_atom_ang": 1.6, "binding_energy_eV": {"r²SCAN": 191.36, "RPBE": 191.58, "PBEsol": 191.56}, "shifts": [{"from": "free BF3's B bonded to 3 F", "eV": {"r²SCAN": -6.26, "RPBE": -6.13, "PBEsol": -5.99}, "initial-state_part_in_r²SCAN_eV": -1.13, "final-state_part_in_r²SCAN_eV": -5.13}], "in_r²SCAN": {"bader_charge_without_and_with_the_hole_e": [1.53, 1.01], "species'_gain_of_bader_electrons_with_the_hole": 1.15, "correction_for_the_hole's_images_already_included_eV": -0.01}}, {"line": "F 1s", "atom": "F2", "which_is": "F, bonded to Si of the surface", "atoms_like_it_with_itself": 1, "bond_lengths_ang": {"surface Si": [1.61]}, "height_over_the_clean_face's_outermost_heavy_atom_ang": 1.6, "binding_energy_eV": {"r²SCAN": 684.51, "RPBE": 684.52, "PBEsol": 684.59}, "shifts": [{"from": "free BF3's F bonded to B", "eV": {"r²SCAN": -5.01, "RPBE": -5.04, "PBEsol": -5.0}, "initial-state_part_in_r²SCAN_eV": -0.99, "final-state_part_in_r²SCAN_eV": -4.02}], "in_r²SCAN": {"bader_charge_without_and_with_the_hole_e": [-0.85, -0.08], "species'_gain_of_bader_electrons_with_the_hole": 0.25, "correction_for_the_hole's_images_already_included_eV": -0.02}}, {"line": "F 1s", "atom": "F3", "which_is": "F in BF2, bonded to B", "atoms_like_it_with_itself": 2, "bond_lengths_ang": {"B": [1.34]}, "height_over_the_clean_face's_outermost_heavy_atom_ang": 2.3, "binding_energy_eV": {"r²SCAN": 685.44, "RPBE": 685.44, "PBEsol": 685.53}, "shifts": [{"from": "free BF3's F bonded to B", "eV": {"r²SCAN": -4.07, "RPBE": -4.13, "PBEsol": -4.05}, "initial-state_part_in_r²SCAN_eV": -0.67, "final-state_part_in_r²SCAN_eV": -3.4}], "in_r²SCAN": {"bader_charge_without_and_with_the_hole_e": [-0.85, -0.06], "species'_gain_of_bader_electrons_with_the_hole": 0.6, "correction_for_the_hole's_images_already_included_eV": -0.06}}, {"line": "Co 2p3/2", "atom": "Co4", "which_is": "surface Co bonded to 7 Si, and to B of the species", "atoms_like_it_with_itself": 1, "bond_lengths_ang": {"Si": "2.23 to 2.47", "species B": [2.05]}, "height_over_the_clean_face's_outermost_heavy_atom_ang": -0.4, "binding_energy_eV": {"r²SCAN": 778.59, "RPBE": 778.63, "PBEsol": 778.63}, "shifts": [{"from": "the substrate's own line", "eV": {"r²SCAN": 0.05, "RPBE": 0.03, "PBEsol": 0.03}, "initial-state_part_in_r²SCAN_eV": 0.18, "final-state_part_in_r²SCAN_eV": -0.13}], "in_r²SCAN": {"bader_charge_without_and_with_the_hole_e": [-1.0, -0.74], "correction_for_the_hole's_images_already_included_eV": 0.0}}, {"line": "Si 2p3/2", "atom": "Si5", "which_is": "surface Si bonded to 3 Co and 3 Si, and to F of the species", "atoms_like_it_with_itself": 1, "bond_lengths_ang": {"Co": [2.31, 2.31, 2.32], "Si": [2.58, 2.58, 2.59], "species F": [1.61]}, "height_over_the_clean_face's_outermost_heavy_atom_ang": 0.0, "binding_energy_eV": {"r²SCAN": 99.72, "RPBE": 99.78, "PBEsol": 99.85}, "shifts": [{"from": "the substrate's own line", "eV": {"r²SCAN": 0.33, "RPBE": 0.29, "PBEsol": 0.28}, "initial-state_part_in_r²SCAN_eV": 0.2, "final-state_part_in_r²SCAN_eV": 0.13}], "in_r²SCAN": {"bader_charge_without_and_with_the_hole_e": [1.19, 0.42], "correction_for_the_hole's_images_already_included_eV": 0.0}}], "agreement_of_the_functionals": {"shifts_whose_sign_they_agree_on": 4, "shifts_whose_sign_they_disagree_on": 0, "other_shifts_within_0.1_eV_of_zero_in_one_or_more": 1, "their_mean_span": "0.09 eV, or 3% of the shifts' mean size"}, "clean_face's_top_atoms'_binding_energies_in_r²SCAN_eV": ["Si bonded to 3 Co and 3 Si, 0.0 Å deep: 98.54", "Co bonded to 7 Si, 0.7 Å deep: 778.24", "Si bonded to 4 Co and 3 Si, 1.4 Å deep: 99.23", "Si bonded to 4 Co, 2.9 Å deep: 99.33"], "structure": {"about": "In Å, with z along the outward normal. The atoms with lines are numbered, and the rest of the species and the slab's nearest atoms follow.", "cell_ang": [[11.259, 0.0, 0.0], [-5.629, 9.75, 0.0], [0.0, 0.0, 20.0]], "atoms": ["B1 0.00 0.00 0.00", "F2 -1.92 5.02 -0.02", "F3 1.13 0.13 0.71", "Co4 -0.06 -0.40 -2.01", "Si5 -1.94 5.01 -1.62", "F -1.10 0.01 0.77", "Si 1.83 -1.53 -1.63", "Si -0.07 1.81 -1.63", "Si -1.96 -1.52 -1.56", "Co -1.93 2.82 -2.37", "Co -3.83 6.10 -2.37", "Co -0.03 6.11 -2.37", "Si -1.91 0.64 -3.03", "Si -0.08 -2.53 -3.03", "Si 1.81 0.68 -3.01", "Si -0.05 -0.40 -4.48", "Si -1.92 7.18 -3.02", "Si -3.82 3.92 -3.00", "Si -0.04 3.94 -3.02"]}, "run_times": ["the ground state of a slab in VASP, in PBEsol and then RPBE and then r²SCAN (85 atoms): 1,724 s on 16 vCPUs (AMD EPYC).", "a core hole of a slab in VASP, in PBEsol and then RPBE and then r²SCAN, 5 runs (85 atoms): 971 to 1,773 s each on 16 vCPUs (AMD EPYC, Intel Xeon)."]}